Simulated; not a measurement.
{"formula": "NaLiTl2F8", "space_group": "P2/m", "property": "Bader charges", "method": {"name": "r²SCAN, with Bader's analysis of the density", "program": "our DFT code", "known_error": "In our tests on over 100 crystals, our DFT code's and VASP's mean charges of an element differed by 0.01 e in the median, and by about 0.3 e at most, in perchlorates, where our DFT code's match a calculation with all the electrons."}, "notes": ["Sites are numbered by element in the order of the structure's list, and are given only where an element's atoms differ by 0.05 e or more.", "A Bader charge is not an oxidation state: in a salt it's usually smaller, and in an alloy it also counts how the atoms share the space.", "Our own script averages the atoms' charges, and gives any maximum of the density on a bond between two like atoms of a non-metal or metalloid to those atoms.", "The values leave out spin–orbit coupling.", "The remaining notes are on the crystal's structure and ground state.", "The gap of a halide in r²SCAN is typically 25 to 35% too narrow, by our tests."], "structure": {"cell": {"a": 5.367, "b": 3.754, "c": 7.457, "beta": 94.67}, "sites": [["Na", "1a", 0, 0, 0], ["Li", "1c", 0, 0, 0.5], ["Tl", "2n", 0.4629, 0.5, 0.7449], ["F", "2m", 0.2013, 0, 0.7239], ["F", "2m", 0.3172, 0, 0.2366], ["F", "2n", 0.253, 0.5, 0.4751], ["F", "2n", 0.26, 0.5, 0.9892]], "relaxed_in": "r²SCAN", "starting_structure": "a calculated one from the Alexandria database"}, "values": {"mean_charges_e": {"Na": 0.91, "Li": 0.93, "Tl": 1.97, "F": -0.72}, "charges_of_unlike_sites_e": {"F1": -0.76, "F2": -0.7, "F3": -0.72, "F4": -0.72}, "mean_basin_volumes_Å3": {"Na": 7.7, "Li": 3.5, "Tl": 14.2, "F": 13.8}}, "ground_state": {"method": "r²SCAN", "program": "our DFT code", "energy_above_hull_meV_per_atom": 34, "magnetic_order": "none"}, "run_times": {"this_property": ["Our DFT code, r²SCAN single point with Bader charges (12 atoms, 252 k-points): 30 s on 4 vCPUs (Intel Xeon)."]}}